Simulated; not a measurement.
{"formula": "Ni4Pd3Pt2", "space_group": "C2/m", "property": "electric field gradients and quadrupole couplings", "method": {"name": "r²SCAN", "program": "our DFT code", "known_error": "These runs use our DFT code's usual PAW data, as the ground state did."}, "notes": ["The gradients are for atoms at rest. Vzz is the tensor's principal value of largest size. A coupling is the size of eQVzz/h, for the isotope's tabulated quadrupole moment Q (Stone, IAEA, INDC(NDS)-0833, 2021). A site's number counts its element's sites in the structure's order.", "Spin–orbit coupling is left out, which can move the gradients at and beside Pt. In our tests it moved some heavy elements' by next to nothing, and Bi's in Bi₂Se₃ by over half.", "We haven't compared a gradient at Pt with measurement, so the known error doesn't cover it.", "The gradients are those of the magnetic state, whose order, uneven filling of the orbitals or slight distortion can give a site a gradient or an asymmetry that the structure's symmetry forbids. Where it makes a site's atoms differ, the largest is given. An NQR line leaves out the hyperfine field of that order, which would split it.", "The remaining notes are on the crystal's structure and ground state.", "r²SCAN can give a metal moments that are too large, or that the real one lacks, and can choose the wrong order."], "values": {"sites": {"Ni1": {"Vzz_1e21_V_per_m2": 2.38, "asymmetry": 0.31, "isotope": "61Ni", "quadrupole_coupling_size_MHz": 9.31, "highest_NQR_line_MHz": 4.73}, "Ni2": {"Vzz_1e21_V_per_m2": 2.33, "asymmetry": 0.05, "isotope": "61Ni", "quadrupole_coupling_size_MHz": 9.14, "highest_NQR_line_MHz": 4.57}, "Pd1": {"Vzz_1e21_V_per_m2": 2.7, "asymmetry": 0.14, "isotope": "105Pd", "quadrupole_coupling_size_MHz": 43.0, "highest_NQR_line_MHz": 12.9}, "Pd2": {"Vzz_1e21_V_per_m2": -0.83, "asymmetry": 0.26, "isotope": "105Pd", "quadrupole_coupling_size_MHz": 13.3, "highest_NQR_line_MHz": 3.94}, "Pt": {"Vzz_1e21_V_per_m2": 4.14, "asymmetry": 0.46, "Vzz_axis": "at 45° to its shortest bond (to Ni)"}}}, "structure": {"cell": {"a": 8.191, "b": 3.83, "c": 7.932, "beta": 105.36}, "sites": [["Ni", "4i", 0.0004, 0, 0.6682], ["Ni", "4i", 0.3364, 0, 0.1122], ["Pd", "2a", 0, 0, 0], ["Pd", "4i", 0.3343, 0, 0.4371], ["Pt", "4i", 0.3287, 0, 0.7842]], "relaxed_in": "r²SCAN", "starting_structure": "a calculated one from the Alexandria database"}, "ground_state": {"method": "r²SCAN", "program": "our DFT code", "energy_above_hull_meV_per_atom": 31, "magnetic_order": "ferromagnetic"}, "notes_on_the_results": {"notes": ["By Löwdin's projections in our DFT code, Pt's d orbitals hold 9.07 electrons, and dxy + dx²−y² − (dxz + dyz)/2 − dz² is −0.04, with z along the axis of Vzz. These counts move charge from anions to cations, so they compare only between sites with like neighbours, and to about 0.03 electron. A positive imbalance makes Vzz more positive, but uneven p orbitals, which aren't counted, often outweigh it.", "The gradient at Pd1, Pd2 and Pt is what is left of large parts that cancel. In our repeats of gradients over 0.3 × 10²¹ V/m² that passed our other checks, our DFT code's and VASP's sizes differed by over a quarter at 3 of 36 sites of Pd.", "The gradient at Ni1 and Ni2 is less sure than the known error says. In our repeats of gradients over 0.3 × 10²¹ V/m² that passed our other checks, our DFT code's and VASP's sizes differed by over a quarter at 17 of 48 sites of Ni, against 4% of the sites of most other elements.", "At Ni1, Ni2, Pd1 and Pd2, a coarser mesh of k-points may change the gradient by up to a quarter, or by 0.04 × 10²¹ V/m² where it is small."]}, "run_times": {"this_property": ["Our DFT code, r²SCAN single point with electric field gradients (9 atoms, 3,456 k-points, spin-polarised): 5.1 min on 16 vCPUs (Intel Xeon).", "Our DFT code, r²SCAN single point with electric field gradients on a coarser k-mesh as a check (9 atoms, 1,600 k-points, spin-polarised): 2.2 min on 16 vCPUs (Intel Xeon).", "Our DFT code, r²SCAN single point (9 atoms, 768 k-points, spin-polarised): 2.1 min on 16 vCPUs (AMD EPYC).", "Together these used 2.5 vCPU-hours."]}}